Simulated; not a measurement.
{"formula": "CePdAs", "space_group": "P6_3/mmc", "property": "optical response and colour of a metal", "method": {"name": "r²SCAN", "program": "dft", "known_error": "In our tests on 21 metals, its reflectance near 633 nm missed the measured one by 4 percentage points in the median, but by 19 to 28 in copper, TiN and AuAl₂, and in an earlier test by 38 in VN."}, "notes": ["The spectrum is that of independent particles, without local fields or spin–orbit coupling. The free electrons' damping isn't calculated, but taken as 0.1 eV. The transitions between bands are smeared by 0.1 eV, and their lifetimes, which would smooth peaks and dips, are left out.", "A reflectance is a flat surface's at normal incidence, and the colour is that of its mirror reflection in daylight. They and ε are means over polarisations. The film is free-standing and has that mean ε, and the sunlight is AM1.5G. The sphere is far smaller than the wavelength, and a value for a range is a mean over photon energy.", "These are the figures of the magnetic order that is given, and can change much with that order. The plasma energy and colour can be far off if the moments are false. Correlation, which makes the electrons of a narrow f band heavier, is left out, so the real plasma energies are probably lower. r²SCAN misplaces the f levels of Ce, so the transitions from or to them are unreliable.", "The remaining notes are on the crystal's structure and ground state.", "r²SCAN leaves the 4f electron of trivalent Ce at the Fermi level, which can make an insulator a metal. A partly filled 4f shell has several states in r²SCAN, and a calculation can end in one that is up to 0.1 eV per atom above the lowest.", "r²SCAN can give a metal moments that are too large, or that the real one lacks, and can choose the wrong order."], "caution": "Some of these results are doubtful; see the notes after them.", "structure": {"cell": {"a": 4.382, "c": 7.859}, "sites": [["Ce", "2a", 0, 0, 0], ["Pd", "2c", "1/3", "2/3", 0.25], ["As", "2d", "1/3", "2/3", 0.75]], "relaxed_in": "r²SCAN", "starting_structure": "a calculated one from the Materials Project"}, "values": {"unscreened_plasma_energy_of_free_electrons_eV": null, "polarisation_of_plasmon_and_onset": "none, as they are those of the mean ε", "lowest_plasmon_eV": null, "interband_onset_eV": null, "reflectance_percent": {"450 nm": 40, "550 nm": 48, "633 nm": 52, "650 nm": 52}, "permittivity_at_633_nm": {"ε1": 7.3, "ε2": 23}, "interband_ε2": {"0.5 eV": 11, "0.75 eV": 4.6, "1 eV": 3.5, "1.25 eV": 4.7, "1.5 eV": 26, "2 eV": 22, "3 eV": 12, "5 eV": 9.1}, "colour_CIELAB": {"L*": 74, "a*": 3, "b*": 8, "C*": 9}, "sunlight_absorbed_by_an_opaque_piece_percent": 53, "daylight_through_a_10_nm_film_percent": 27, "width_of_hyperbolic_range_eV": 0.0, "absorption_of_a_small_sphere_in_water_um2_per_um3": {"400 to 700 nm": 13, "700 to 1350 nm": 1.7}, "mean_interband_ε2_from_800_to_2500_nm": 8.2}, "ground_state": {"method": "r²SCAN", "program": "dft", "energy_above_hull_meV_per_atom": 0, "magnetic_order": "ferromagnetic", "kind_of_order_is_decided_in_this_method": false}, "notes_on_the_results": {"notes": ["In this method it is a semimetal, whose few free carriers depend on how the Fermi level is smeared. Their plasma energy comes out about 0.8 eV (0.8 across c and 0.7 along c), which is too rough to count as a value, and the plasmon gets none either.", "Up to 8 eV, the mean ε₂ of the transitions between bands has local peaks of 12 at 0.6 eV, 32 at 1.6 eV, 14 at 3.6 eV and 7.2 at 7.0 eV. It is already over 1 at 0.3 eV, the lowest energy that is looked at, so no onset is given.", "At 633 nm, depending on the polarisation, it reflects 53% across c and 50% along c, a contrast of 3 points.", "The absorption of a small sphere of it in water has no strong, clear peak between 0.5 and 5 eV, but rises to 52 μm² per μm³ by 5 eV. The sphere's plasmon needs ε₁ near −3.5 and a small ε₂.", "From 4.57 eV to 5.47 eV, ε₁ is negative for one polarisation and positive for another, and that is the widest of several such stretches. But to count as hyperbolic it has to be larger in size than ε₂ in both, and no such range is 0.05 eV wide. Within that stretch it comes nearest at 4.93 eV, where ε is 1.3 + 9.8i across c and −1.1 + 8.4i along c.", "The remaining notes are on the crystal's structure and ground state.", "Learned potentials relaxed some other structures of this formula and put them higher, and DFT didn't calculate them, so one may still be lower.", "The magnetic order is undecided, since the lowest states are too close to rank with confidence.", "The ground state's bands, in r²SCAN, touch or overlap only slightly, and that functional can close a real gap."]}, "run_times": {"this_property": ["r²SCAN single point with independent-particle optics (6 atoms, 1,008 k-points, 72 empty bands, spin-polarised): 61 min on 4 vCPUs (AMD EPYC)."]}}